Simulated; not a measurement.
{"material": "Ga0.75Sc0.25N with B on 2.08% of the cation sites, stress-free", "series": ["Wurtzites with 1 B on cation sites, in a cell of 48 formula units, stress-free: the host changes", "Ga0.75Sc0.25N with 1 X on cation sites, in a cell of 48 formula units, stress-free: the element X changes", "Ga0.75Sc0.25N with n B on cation sites, in a cell of 48 formula units, stress-free: the number n changes"], "method": "Plane-wave PAW DFT in our DFT code, with static nuclei, in a neutral periodic cell of 48 formula units, Ga35Sc12BN48. Structures were searched with the learned potential PET-MAD, which also proposed the steps, and relaxed on r²SCAN+rVV10's forces at the k-point (¼, ¼, ¼). Values in r²SCAN, PBEsol and LDA are each relaxed again in that functional, on its own lattice, and HSE06's are single points on the r²SCAN+rVV10 structures. Energies, gaps and charges are taken on four k-points that include Γ, after a search for lower electronic states, which also tries spin in the main method, and in the others if the gap is narrow. A gap is between the last filled and the first empty level there, a defect's included. The smooth cutoff is centred at 570 eV, or 510 eV in HSE06. The cell's size and c/a are free, and it keeps its hexagonal shape. The cations are in one fixed quasi-random arrangement. Coordinations are Hoppe's effective ones, with their weighted bond lengths. The dopants' and vacancies' sites aren't searched again in the reversed state, so it can differ in energy. Uniform reversal is a climbing elastic band on which the columns of atoms along c are held in step. The atoms are otherwise free. A barrier is its top over the starting state. That top wasn't tested for a second unstable direction, so a lower way may lie beside it. The polarisation is half the charge that a reversal moves along c, by Berry phases. Those phases, and the images' and the reversed state's energies, are at (¼, ¼, ¼). The steepest slope is the field along c at which the band's own path would run downhill throughout. Nothing is relaxed in a field, so it only estimates the intrinsic coercive field. Real films switch by nuclei and moving walls, at lower fields. The free path holds no atoms, and its barrier depends on the cell's size. It was searched with PET-MAD, on which its way between the saddles rests. The other methods have only the saddle that is highest in the main one.", "known_errors": ["The checks against measurements give mean differences, for r²SCAN+rVV10 unless another method is named. Our marks were set beforehand. A value's is in brackets, and changes between compositions or stresses have to be within 50% of their size, with 80% going the right way.", "The polarisation, against the remanent one of AlScN, AlBN, AlYN, AlGdN, GaScN and ZnMgO films: 7% off on 15 values (mark 10%); the changes are 37% off; 6 of 6 go the right way. This met our marks.", "The steepest slope of a uniform reversal's energy against its polarisation, in stress-free cells, against alloy films' coercive fields: 4.0 times as large on 9 values (mark 50%). This missed our marks. In clamped AlScN it's 6 times. Films switch by nuclei and moving walls.", "That slope's relative changes, against those of coercive fields: the changes are 39% off; 12 of 14 go the right way. This met our marks.", "Barriers have no measured values. Other dopants weren't checked, nor the effects of vacancies.", "VASP's r²SCAN+rVV10 differs by 1% on 6 barriers (of 228 meV per formula unit on average).", "In undoped crystals, on 24 barriers (of 409 meV per formula unit on average), the differences from the RPA are 3% for r²SCAN+rVV10, 4% for r²SCAN, 8% for PBEsol, 4% for LDA and 2% for HSE06.", "The free path is searched twice, the second time harder, and the lower sound one is kept. ", "Our DFT code warns that the Berry phases' mesh is coarse, but 2×2×4 k-points changed 7 polarisations by 0.2% at most.", "Another quasi-random arrangement of the dopants changed 12 uniform barriers by 4% on average, and 19 meV per formula unit at most."], "starting_state": {"r²SCAN+rVV10": {"a_A": 3.256, "c_A": 5.164, "c_over_a": 1.586, "mean_u": 0.3843, "least_and_most_buckling_of_a_column_A": [0.45, 0.78], "volume_per_cation_site_A3": 23.71, "by_element": {"Ga": {"coordination": 4.0, "bond_A": 1.954, "bader_charge_e": 1.65}, "Sc": {"coordination": 4.0, "bond_A": 2.074, "bader_charge_e": 1.89}, "B": {"coordination": 3.9, "bond_A": 1.655, "bader_charge_e": 2.19}, "N": {"coordination": 3.8, "bond_A": 1.961, "bader_charge_e": -1.72}}}, "gap_eV": {"r²SCAN+rVV10": 2.85, "HSE06": 3.68}}, "uniform_reversal": {"by the layered hexagonal structure": {"motion": "Each buckled layer flattens, and buckles the other way.", "barrier_meV_per_formula_unit": {"r²SCAN+rVV10": 261.4, "r²SCAN": 270.0, "PBEsol": 244.7, "LDA": 249.8, "HSE06": 268.0}, "polarisation_uC_per_cm2": {"r²SCAN+rVV10": 121.4, "r²SCAN": 121.2, "PBEsol": 121.5, "LDA": 123.6}, "steepest_slope_as_a_field_there_and_back_MV_per_cm": {"r²SCAN+rVV10": [24.6, 24.6], "r²SCAN": [25.1, 24.9], "PBEsol": [23.2, 23.1], "LDA": [23.7, 23.8]}, "reversed_state's_energy_meV_per_formula_unit": {"r²SCAN+rVV10": -0.3, "r²SCAN": -0.3, "PBEsol": -0.6, "LDA": -0.6}, "r²SCAN+rVV10": {"anions'_mean_travel_against_the_cations_A": 1.194, "effective_charge_of_an_anion_over_that_travel_e": -3.01, "images": {"charge_switched_uC_per_cm2": [0.0, 6.5, 16.4, 31.2, 53.8, 84.8, 121.5, 157.5, 188.6, 211.2, 226.2, 236.1, 242.7], "energy_meV_per_formula_unit": [0.0, 11.2, 45.0, 98.3, 167.8, 233.5, 261.3, 234.3, 168.2, 98.2, 44.2, 10.7, -0.3], "largest_force_left_eV_per_A": 0.04}}, "top": {"r²SCAN+rVV10": {"a_A": 3.391, "c_A": 4.614, "c_over_a": 1.361, "mean_u": 0.5001, "least_and_most_buckling_of_a_column_A": [-0.01, 0.01], "volume_per_cation_site_A3": 22.97, "by_element": {"Ga": {"coordination": 3.8, "bond_A": 1.971, "bader_charge_e": 1.68}, "Sc": {"coordination": 4.6, "bond_A": 2.12, "bader_charge_e": 1.9}, "B": {"coordination": 3.0, "bond_A": 1.533, "bader_charge_e": 2.25}, "N": {"coordination": 3.7, "bond_A": 1.973, "bader_charge_e": -1.75}}}, "gap_eV": {"r²SCAN+rVV10": 2.08, "HSE06": 2.85}}}}, "lowest_free_path_found": {"search": "PET-MAD relaxed 10 paths, towards 1 reversed state. The one that was kept, by its r²SCAN+rVV10 top, began as the route by the layered hexagonal structure, taken by single columns. It has 19 high summits in PET-MAD, of which r²SCAN+rVV10 refined 1.", "barrier_meV_per_formula_unit": {"r²SCAN+rVV10": 85.5, "r²SCAN": 81.0, "PBEsol": 79.6, "LDA": 84.9, "HSE06": 78.3}, "r²SCAN+rVV10": {"barrier_eV_per_cell": 4.1, "barrier_over_the_lowest_uniform_one": 0.33, "columns_at_the_top": {"under a fifth of the way": 14, "on their way": 1, "over four fifths of the way": 9}}, "top": {"r²SCAN+rVV10": {"a_A": 3.272, "c_A": 5.208, "c_over_a": 1.591, "mean_u": 0.4782, "least_and_most_buckling_of_a_column_A": [-0.81, 0.66], "volume_per_cation_site_A3": 24.15, "by_element": {"Ga": {"coordination": 3.9, "bond_A": 1.949, "bader_charge_e": 1.65}, "Sc": {"coordination": 4.0, "bond_A": 2.077, "bader_charge_e": 1.9}, "B": {"coordination": 3.9, "bond_A": 1.637, "bader_charge_e": 2.21}, "N": {"coordination": 3.7, "bond_A": 1.956, "bader_charge_e": -1.72}}}, "gap_eV": {"r²SCAN+rVV10": 2.51, "HSE06": 3.32}}}, "changes": {"from": "GaN with Sc on 25% of the cation sites, stress-free", "the barrier to uniform reversal by the layered hexagonal structure, in meV per formula unit": {"r²SCAN+rVV10": -6.8, "r²SCAN": -8.8, "PBEsol": -3.6, "LDA": -2.3, "HSE06": -8.1, "methods_agree_on_the_sign": "yes"}, "the barrier on the lowest free path found, in meV per formula unit": {"r²SCAN+rVV10": -9.9, "r²SCAN": -9.7, "PBEsol": -9.1, "LDA": -9.5, "HSE06": -9.8, "methods_agree_on_the_sign": "yes"}, "the polarisation that reverses by the layered hexagonal structure, in μC/cm²": {"r²SCAN+rVV10": 0.0, "r²SCAN": 0.1, "PBEsol": 0.0, "LDA": -0.1, "methods_agree_on_the_sign": "too close to tell"}}, "r²SCAN+rVV10_structure_at_the_top_by_the_layered_hexagonal_structure": {"cell_A": [[10.173, 0.0, 0.0], [0.0, 11.747, 0.0], [0.0, 0.0, 9.228]], "fractional_positions": {"Ga": "0.9969 0.0051 0.9743; 0.1595 0.2545 0.9736; 0.9999 0.1647 0.2236; 0.1609 0.4257 0.2226; 0.9960 0.9991 0.4674; 0.1584 0.2513 0.4668; 0.9932 0.1690 0.7180; 0.1566 0.4158 0.7170; 0.9975 0.5016 0.9676; 0.1559 0.9114 0.2199; 0.9950 0.5056 0.4734; 0.1574 0.7489 0.4773; 0.9950 0.6659 0.7215; 0.1606 0.9189 0.7218; 0.3277 0.1695 0.2201; 0.4994 0.4110 0.2244; 0.5057 0.2462 0.4736; 0.3320 0.4989 0.9709; 0.5033 0.7440 0.9753; 0.5015 0.9190 0.2191; 0.5049 0.7509 0.4663; 0.5050 0.9148 0.7226; 0.8372 0.2528 0.9776; 0.6713 0.1613 0.2194; 0.6722 0.9966 0.4667; 0.8322 0.2489 0.4651; 0.6733 0.1636 0.7251; 0.8365 0.4156 0.7197; 0.6700 0.5034 0.9727; 0.8373 0.7459 0.9660; 0.8451 0.9075 0.2213; 0.6712 0.4993 0.4703; 0.8404 0.7485 0.4752; 0.6747 0.6715 0.7185; 0.8358 0.9176 0.7196", "Sc": "0.1528 0.7483 0.9659; 0.3289 0.9980 0.9731; 0.5037 0.2519 0.9764; 0.3325 0.9968 0.4678; 0.3278 0.1709 0.7200; 0.5081 0.4181 0.7199; 0.3266 0.6678 0.2220; 0.3288 0.4934 0.4684; 0.3345 0.6699 0.7190; 0.6744 0.9935 0.9759; 0.8402 0.4228 0.2232; 0.6779 0.6682 0.2241", "B": "0.0042 0.6742 0.2198", "N": "0.9998 0.0023 0.2221; 0.1616 0.2524 0.2211; 0.9974 0.1637 0.4721; 0.1486 0.4137 0.4545; 0.9973 0.0032 0.7199; 0.1508 0.2560 0.7196; 0.9975 0.1693 0.9698; 0.1629 0.4205 0.9854; 0.0043 0.5419 0.2219; 0.1332 0.7398 0.2159; 0.9997 0.6652 0.5034; 0.1549 0.9108 0.4638; 0.9977 0.4959 0.7195; 0.1612 0.7574 0.7260; 0.9868 0.6579 0.9397; 0.1537 0.9210 0.9776; 0.3302 0.9998 0.2220; 0.4996 0.2449 0.2207; 0.3311 0.1761 0.4743; 0.5115 0.4109 0.4770; 0.3320 0.9928 0.7196; 0.5120 0.2438 0.7284; 0.3221 0.1735 0.9663; 0.5015 0.4266 0.9667; 0.3364 0.4923 0.2275; 0.5009 0.7578 0.2241; 0.3300 0.6739 0.4686; 0.5106 0.9141 0.4728; 0.3212 0.4926 0.7119; 0.5127 0.7513 0.7175; 0.3364 0.6630 0.9718; 0.5002 0.9051 0.9692; 0.6718 0.9936 0.2201; 0.8359 0.2443 0.2272; 0.6682 0.1618 0.4653; 0.8345 0.4168 0.4661; 0.6719 0.9996 0.7228; 0.8305 0.2518 0.7157; 0.6804 0.1682 0.9790; 0.8351 0.4167 0.9770; 0.6584 0.4945 0.2203; 0.8731 0.7372 0.2254; 0.6716 0.6655 0.4657; 0.8347 0.9133 0.4614; 0.6822 0.5089 0.7229; 0.8319 0.7570 0.7165; 0.6715 0.6679 0.9772; 0.8464 0.9069 0.9797"}}, "run_times": ["one route's r²SCAN+rVV10 relaxations and elastic bands in our DFT code, with starts and steps from PET-MAD (96 atoms): 761 s on 8 vCPUs (AMD EPYC).", "a search for paths with PET-MAD, and its r²SCAN+rVV10 saddles in our DFT code, 2 runs (96 atoms): 2,335 to 5,737 s each on 16 vCPUs (AMD EPYC).", "r²SCAN+rVV10 single points in our DFT code, with a search for lower electronic states and Bader charges (96 atoms): 446 s on 16 vCPUs (AMD EPYC).", "the phases, bands and saddle relaxed again in r²SCAN, in our DFT code, with steps from PET-MAD (96 atoms): 884 s on 8 vCPUs (AMD EPYC).", "r²SCAN single points in our DFT code, with a search for lower electronic states (96 atoms): 248 s on 16 vCPUs (AMD EPYC).", "the phases, bands and saddle relaxed again in PBEsol, in our DFT code, with steps from PET-MAD (96 atoms): 530 s on 8 vCPUs (AMD EPYC).", "PBEsol single points in our DFT code, with a search for lower electronic states (96 atoms): 97 s on 16 vCPUs (AMD EPYC).", "the phases, bands and saddle relaxed again in LDA, in our DFT code, with steps from PET-MAD (96 atoms): 540 s on 8 vCPUs (AMD EPYC).", "LDA single points in our DFT code, with a search for lower electronic states (96 atoms): 66 s on 16 vCPUs (AMD EPYC).", "HSE06 single points in our DFT code, with a search for lower electronic states (96 atoms): 48 s on one H200.", "r²SCAN+rVV10 single points in our DFT code, with a search for lower electronic states and Berry phases (96 atoms): 411 s on 16 vCPUs (AMD EPYC).", "r²SCAN single points in our DFT code, with a search for lower electronic states and Berry phases (96 atoms): 380 s on 16 vCPUs (AMD EPYC).", "PBEsol single points in our DFT code, with a search for lower electronic states and Berry phases (96 atoms): 108 s on 16 vCPUs (AMD EPYC).", "LDA single points in our DFT code, with a search for lower electronic states and Berry phases (96 atoms): 95 s on 16 vCPUs (AMD EPYC)."]}